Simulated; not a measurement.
{"fragment": "Mo((CH3)3CN)2(NH)", "formula": "MoC8H19N3", "face": "β-Mo₂N(001)", "about": "Part of a network of reactions for the thermal atomic layer deposition of Mo2N on itself. The slab was cut from the crystal at rev-vdW-DF2's lattice (a = 4.244, c = 7.987 Å), and is 10.3 Å thick, with its lowest 67% of atoms held and Mo and N outermost. In rev-vdW-DF2 it had the lowest surface energy of 12 endings with the film's own formula, of 8 low-index faces that aren't polar, each in its smallest cell. In rev-vdW-DF2's tests of this slab with Cl, CO and an adatom, a finer k-mesh than the energies' moved an energy of adsorption by up to 0.03 eV (1.3%), a wider cell (where the site was the same) by 0.01 eV (0.4%), and more held layers by 0.01 eV (0.6%), where the percentages are of those energies' mean size. In rev-vdW-DF2 3.5% of the bulk crystal's phonon modes are imaginary, down to 125i cm⁻¹, so it may distort, though this slab didn't. By that functional's static energies this ending would take up more N wherever the film is stable, so a lone fragment here binds to a face that would probably be partly covered. Vibrations are taken on a rigid slab, so by the reduced mass the stretch of a bond to one of its N, other than H's, can be a quarter or more too low. The film is taken to be this form of the crystal, though it may grow in another, or be amorphous.", "method": "Plane-wave PAW DFT. rev-vdW-DF2 made the structures and vibrations, from starts that learned potentials proposed, and r²SCAN+rVV10, optB88-vdW and RPBE are single points on those structures. optB88-vdW is close kin to rev-vdW-DF2, so their agreement shows little, and RPBE has no dispersion, so it binds large fragments too weakly. A star marks what is adsorbed. Each fragment is alone in its cell on a clean face, where a film that grows is crowded and rough. Energies are electronic, with no zero-point energy unless they say so. The slab is Mo108N54, with its lowest 108 atoms held, in a cell of 1.62 nm² by 30 Å, with a dipole correction. Its k-mesh is 2×2 shifted for structures and 2×2 shifted for energies, which are extrapolated from a Gaussian smearing of 0.2 eV. Each energy had a search for lower electronic states. rev-vdW-DF2's also tested for a magnet, and the other methods have spin only where it found one. Free molecules and solids were relaxed in rev-vdW-DF2 too, in cells and meshes of their own, and each method has one cutoff for them and the slab. Atoms count as bonded within 1.22 times the sum of their covalent radii plus 0.1 Å, and hollows of different stacking aren't told apart. Wavenumbers are with the slab held still, so by the reduced mass the stretch of a bond to one of its atoms is too low, by up to about half where that atom is much the lighter.", "search": "The learned potential PET-MAD relaxed 112 starts, which were made by docking it at random sites. It then tried 96 changes to the lowest. Another learned potential relaxed 144 more starts. DFT relaxed 4 of the proposed structures.", "known_errors": ["Against 9 binding energies of H, O and small molecules on Ru, Rh and Ir, derived from measurements, the mean absolute error was 0.33 eV (29% of the mean size) in rev-vdW-DF2, 0.49 (43%) in r²SCAN+rVV10, 0.33 (29%) in optB88-vdW and 0.29 (25%) in RPBE. In rev-vdW-DF2, all of them were too strong. RPBE's error is mostly that of NH₃ and two alkanes, which it binds too weakly or not at all. In rev-vdW-DF2, 7 differences between them of over 0.2 eV (0.61 on average) were 25% off, and 100% had the right sign. So rev-vdW-DF2 missed our pass mark (0.2 eV and 25%, with differences under 50% off and 85% right in sign). Trends between faces are barely tested. No measured case had a halogen, a precursor or a large ligand, or was on Mo or a compound.", "In all 26 whole reactions that were checked against tabulated enthalpies (of metal halides, carbonyls and RuO₄), all four methods put the way from the gaseous precursor to the film too far uphill, by a mean 1.6 to 1.9 eV a molecule (47% to 57% of the mean size). Their spread doesn't show this error, and how it's shared among the steps is unknown.", "A random 75 early fragments were searched again, about three times as hard and from another seed. In rev-vdW-DF2 that found a state over 0.1 eV lower (3% of a mean formation energy) in 6 of them, by at most 0.8 eV. The larger ones among them had had about 50 to 65 starts on PET-MAD, where later ones have 112."], "first_starts_that_became_something_else_on_PET-MAD": {"Mo((CH3)3CN)2N* + H*": 1}, "formation_energy_eV": {"reaction": "Mo(solid) + 8 CH4(g) + 3 NH3(g) → Mo((CH3)3CN)2(NH)* + 11 H2(g)", "rev-vdW-DF2": 2.77, "r²SCAN+rVV10": 3.22, "optB88-vdW": 2.42, "RPBE": 7.0, "range": "4.58 eV, 119% of their mean size (0.80 eV without RPBE)", "signs": "agree"}, "in_rev-vdW-DF2": {"bonded": "Mo to 4 Mo and 1 N; N to 1 Mo (×2); N to 2 Mo", "bonds_to_the_slab_Å": {"Mo1–N(s)": [2.03], "Mo1–Mo(s)": [2.6, 2.65, 3.1, 3.11], "N15–Mo(s)": [1.99], "N29–Mo(s)": [1.99], "N30–Mo(s)": [2.19, 2.22]}, "own_bonds_Å": {"C2–C6": 1.54, "C6–C7": 1.54, "C6–C11": 1.54, "Mo1–N15": 1.95, "C6–N15": 1.46, "C16–C20": 1.54, "C20–C21": 1.54, "C20–C25": 1.54, "Mo1–N29": 1.95, "C20–N29": 1.46, "Mo1–N30": 2.05}, "bader_charge_e": -1.09, "bader_charges_e": {"Mo1": 1.52, "C2": -0.0, "C6": 0.38, "C7": 0.02, "C11": 0.01, "N15": -1.16, "C16": -0.03, "C20": 0.38, "C21": 0.01, "C25": 0.02, "N29": -1.14, "N30": -1.29}, "work_function_eV": {"clean": 4.16, "with_it": 3.26}, "d_band_centre_of_the_bonded_atoms_when_clean_eV": -0.31, "largest_move_of_a_slab_atom_Å": 0.38, "wavenumbers_cm-1": "41 55 69 74 77 104 141 147 167 192 208 218 224 234 250 260 270 274 275 284 338 347 354 361 383 387 398 486 499 511 516 579 625 647 722 774 775 783 876 878 893 895 923 926 978 985 999 1009 1010 1014 1157 1165 1190 1191 1193 1194 1297 1303 1331 1334 1354 1358 1397 1398 1423 1424 1425 1429 1434 1441 1443 1446 1457 1488 2744 2764 2917 2921 2923 2924 2932 2950 2981 2985 2990 2991 2991 2993 3001 3001 3004 3006 3356", "poses_and_their_eV_above_it_on_the_structures_mesh": [["Mo to 4 Mo and 1 N; N to 1 Mo (×2); N to 2 Mo", 0.0], ["Mo to 4 Mo; N to 1 Mo (×3)", 0.13], ["Mo to 4 Mo and 1 N; N to 1 Mo; N to 2 Mo", 0.31]], "structure_Å": "Mo1 0.00 0.00 1.61; C2 3.50 2.13 2.69; H3 2.83 2.94 2.35; H4 4.26 1.90 1.90; H5 4.08 2.49 3.55; C6 2.69 0.87 3.04; C7 3.64 -0.29 3.38; H8 3.07 -1.20 3.62; H9 4.29 -0.52 2.52; H10 4.28 -0.04 4.24; C11 1.79 1.18 4.25; H12 2.38 1.48 5.12; H13 1.09 1.99 4.00; H14 1.21 0.28 4.53; N15 1.86 0.48 1.90; C16 -2.17 -3.52 2.56; H17 -2.95 -2.88 2.12; H18 -2.61 -4.04 3.43; H19 -1.86 -4.35 1.88; C20 -0.94 -2.68 2.96; C21 -1.35 -1.72 4.09; H22 -1.67 -2.27 4.99; H23 -2.19 -1.07 3.77; H24 -0.50 -1.08 4.38; C25 0.21 -3.59 3.42; H26 -0.10 -4.21 4.28; H27 0.51 -4.26 2.60; H28 1.08 -2.98 3.72; N29 -0.48 -1.87 1.83; N30 -1.40 1.48 1.39; H31 -1.86 2.02 2.13; Mo(s) -0.31 -1.96 -0.15; Mo(s) -0.42 2.36 -0.35; N(s) -0.32 0.22 -0.38; Mo(s) -2.50 0.38 -0.20; Mo(s) 1.95 0.28 -0.08"}, "run_times": ["a search for a fragment's poses with the learned potential PET-MAD (193 atoms): 1,747 s on 16 vCPUs (Intel Xeon).", "relaxations with a learned potential, and not DFT (193 atoms): 32 s on one shared H100.", "rev-vdW-DF2 relaxation of a slab, 5 runs (162 to 193 atoms): 446 to 4,633 s each on 16 vCPUs (AMD EPYC, Intel Xeon).", "rev-vdW-DF2 single point on a slab, with a search for lower electronic states, 3 runs (162 to 193 atoms): 199 to 813 s each on 16 vCPUs (AMD EPYC, Intel Xeon).", "r²SCAN+rVV10 single point on a slab, with a search for lower electronic states, 2 runs (162 to 193 atoms): 519 to 923 s each on 16 vCPUs (Intel Xeon).", "optB88-vdW single point on a slab, with a search for lower electronic states, 2 runs (162 to 193 atoms): 121 to 137 s each on 16 vCPUs (AMD EPYC).", "RPBE single point on a slab, with a search for lower electronic states, 2 runs (162 to 193 atoms): 101 to 291 s each on 16 vCPUs (Intel Xeon).", "rev-vdW-DF2 force constants of an adsorbate by finite differences in the DFT code, 6 runs (193 atoms): 1,431 to 3,723 s each on 16 vCPUs (AMD EPYC, Intel Xeon)."]}